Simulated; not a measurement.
{"formula": "Zn2GeSiAs4", "space_group": "I-42m", "property": "Seebeck coefficient against doping and temperature", "of": {"carriers": "holes"}, "method": {"name": "Boltzmann equation at a constant relaxation time, on HSE06's bands with spin–orbit coupling, as our own script fitted them to its levels and r²SCAN's", "program": "The DFT code and BoltzTraP2 26.3.1", "known_error": "In our tests on five undoped semimetals at 300 K, it had the wrong sign in two, and missed the measured coefficients by 8 to 79 μV/K, while it gave another, Fe₂VAl, a false gap of about 1 eV. In later tests with the DFT code on ScAs and WSi₂, whose bands overlap by over 1 eV, it had the right signs, and missed their small coefficients by up to 7 μV/K. In our tests on 16 doped crystals with gaps under 1 eV in r²SCAN, it missed 66 measured coefficients by 20 μV/K in the median, and nine in ten by under 70."}, "notes": ["BoltzTraP2 interpolated the bands from 268 k-points that symmetry leaves distinct, and misses further points near the edges by about 1 meV.", "The undoped values hang on the gap, and the coefficient above all on the assumption that electrons and holes have the same relaxation time. At 300 K they hold only for a perfect crystal, since a real one's defects can outnumber so few carriers.", "Each mass is that of one parabolic band with as many holes and the same conductivity or Seebeck coefficient. Those are of the holes alone, and count the undoped crystal's own among them.", "The values without an axis are for grains of all orientations side by side.", "While one sign of carrier conducts, the coefficient depends on how the relaxation time changes with energy, and not on its length. The second set of values has scattering in proportion to the density of states, which in doped crystals missed measurements by more, nearly always falling short, and sometimes had the wrong sign.", "Doping only moves the Fermi level in the static crystal's bands, which is crude at 10²¹ per cm³. Phonon drag and polarons are left out, and whether the crystal can be so doped or so heated isn't calculated."], "caution": "Some of these results are doubtful; see the notes after them.", "values": {"net_doping_per_cm3": [1e+18, 1e+19, 1e+20, 1e+21], "seebeck_coefficient_microvolt_per_K": {"300 K": [362, 207, 103, 36], "600 K": [239, 335, 179, 73], "900 K": [-59, 259, 237, 108]}, "seebeck_coefficient_with_scattering_by_density_of_states_microvolt_per_K": {"300 K": [226, 77, 47, 11], "600 K": [19, 188, 89, 22], "900 K": [-200, 16, 126, 36]}, "seebeck_coefficient_by_axis_microvolt_per_K": {"a": {"300 K": [353, 201, 103, 36], "600 K": [232, 333, 178, 74], "900 K": [-70, 253, 237, 110]}, "c": {"300 K": [394, 223, 102, 36], "600 K": [257, 342, 180, 72], "900 K": [-28, 277, 238, 103]}}, "conductivity_over_relaxation_time_1e18_per_ohm_m_s": {"300 K": [0.09, 0.78, 6.7, 59], "600 K": [0.11, 0.71, 6.6, 58], "900 K": [0.67, 0.87, 6.4, 57]}, "conductivity_over_relaxation_time_by_axis_1e18_per_ohm_m_s": {"a": {"300 K": [0.1, 0.86, 7.2, 63], "600 K": [0.13, 0.77, 7.1, 63], "900 K": [0.75, 0.95, 6.9, 61]}, "c": {"300 K": [0.062, 0.61, 5.6, 51], "600 K": [0.091, 0.58, 5.5, 50], "900 K": [0.52, 0.71, 5.4, 48]}}, "undoped_seebeck_coefficient_microvolt_per_K": {"300 K": -217, "600 K": -151, "900 K": -107}, "undoped_seebeck_coefficient_with_scattering_by_density_of_states_microvolt_per_K": {"300 K": -197, "600 K": -257, "900 K": -215}, "undoped_seebeck_coefficient_by_axis_microvolt_per_K": {"a": {"300 K": -202, "600 K": -157, "900 K": -117}, "c": {"300 K": -261, "600 K": -133, "900 K": -78}}, "undoped_conductivity_over_relaxation_time_1e18_per_ohm_m_s": {"300 K": 0.001, "600 K": 0.11, "900 K": 0.7}, "undoped_conductivity_over_relaxation_time_by_axis_1e18_per_ohm_m_s": {"a": {"300 K": 0.0011, "600 K": 0.12, "900 K": 0.78}, "c": {"300 K": 0.00076, "600 K": 0.083, "900 K": 0.54}}, "undoped_carriers_of_each_sign_per_cm3": {"300 K": 3800000000000000.0, "600 K": 4.6e+17, "900 K": 3.3e+18}, "fermi_level_below_the_valence_band_top_eV": {"300 K": [-0.03, 0.04, 0.15, 0.43], "600 K": [-0.14, -0.03, 0.12, 0.41], "900 K": [-0.2, -0.11, 0.08, 0.39]}, "conductivity_mass_in_electron_masses": {"300 K": [0.31, 0.36, 0.42, 0.48], "600 K": [0.39, 0.4, 0.43, 0.48], "900 K": [0.43, 0.43, 0.44, 0.5]}, "seebeck_mass_in_electron_masses": {"300 K": [0.36, 0.47, 0.8, 1.2], "600 K": [0.67, 0.7, 0.86, 1.3], "900 K": [0.87, 0.88, 0.96, 1.3]}, "highest_power_factor_over_relaxation_time_1e10_W_per_m_K2_s": {"300 K": 7.8, "600 K": 31, "900 K": 66}, "doping_at_that_power_factor_per_cm3": {"300 K": 1e+21, "600 K": 1e+21, "900 K": 1e+21}, "seebeck_coefficient_at_that_power_factor_microvolt_per_K": {"300 K": 36, "600 K": 73, "900 K": 108}, "with_a_coefficient_of_at_least_100_microvolt_per_K": {"highest_power_factor_over_relaxation_time_1e10_W_per_m_K2_s": {"300 K": 7.2, "600 K": 28}, "doping_at_that_power_factor_per_cm3": {"300 K": 1e+20, "600 K": 4e+20}, "seebeck_coefficient_at_that_power_factor_microvolt_per_K": {"300 K": 101, "600 K": 101}}, "gap_of_these_bands_eV": 0.35}, "structure": {"cell": {"a": 5.563, "c": 11.353}, "sites": [["Zn", "4d", 0, 0.5, 0.25], ["Ge", "2a", 0, 0, 0], ["Si", "2b", 0, 0, 0.5], ["As", "8i", 0.2434, 0.2434, 0.3743]], "relaxed_in": "r²SCAN", "starting_structure": "a calculated one from the Alexandria database"}, "ground_state": {"method": "r²SCAN", "program": "dft", "energy_above_hull_meV_per_atom": 35, "magnetic_order": "none"}, "notes_on_the_results": {"notes": ["The bands are r²SCAN's, corrected by a fit to HSE06's own levels at 50 k-points. Near the edges the fit misses a point that is left out of it by about 3 meV, on average.", "The bands have a gap of 0.35 eV, against an overlap of 0.03 eV in r²SCAN with spin–orbit coupling. HSE06 was made self-consistent on a thin k-mesh, which can widen a narrow gap by about 0.05 eV.", "Within 0.3 eV of their top, the valence bands have maxima at Γ (one valley) and at Γ (one valley, 0.12 eV lower).", "The undoped crystal's own electrons and holes change the coefficient by 10 μV/K or more up to 10¹⁸ per cm³ at 600 K and up to 10¹⁹ at 900 K, and the second set's often at heavier doping and lower temperature too. Those values, of which some even have their sign reversed, hang on the gap, and on giving electrons and holes the same relaxation time.", "The highest power factor is sought among the dopings of 10¹⁷ to 10²¹ per cm³ that give the coefficient the carriers' own sign, and leave the Fermi level within 0.5 eV of the gap. At 300, 600 and 900 K it is still rising at one of those limits. At 300 and 600 K its coefficient is under 100 μV/K in size, so the carriers' own conduction of heat would leave a poor thermoelectric.", "The remaining notes are on the crystal's structure and ground state.", "In r²SCAN, a gap as narrow as this crystal's is often half the real one, or less."]}, "run_times": {"this_property": ["r²SCAN+SOC single point with band energies, 5 runs (8 atoms, 288 k-points): from 8 s (bands at 6 k-points) to 37 s (bands at 90 k-points) on 16 vCPUs (AMD EPYC), summing to 2.2 min.", "Gaussian-process model of a hybrid's correction to the bands, 4 runs: 1 to 2 s each on 4 vCPUs (Intel Xeon), summing to 7 s.", "HSE06+SOC single point with band energies, 3 runs (8 atoms, 3×3×3 k-mesh, light settings): from 89 s (bands at 13 k-points) to 2.0 min (bands at 18 k-points) on 16 vCPUs (AMD EPYC), summing to 5.1 min.", "BoltzTraP2, band interpolation and Boltzmann transport (8 atoms, 10 bands, 268 irreducible k-points): 10 s on 4 vCPUs (Intel Xeon).", "BoltzTraP2, band interpolation and search for valleys (8 atoms, 10 bands, 268 irreducible k-points): 10 s on 4 vCPUs (Intel Xeon).", "Together these used 2.0 vCPU-hours."]}}